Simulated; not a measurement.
{"formula": "Ba3Bi2ZnO9", "space_group": "P-3m1", "property": "Bader charges", "method": {"name": "r²SCAN, with Bader's analysis of the density", "program": "our DFT code", "known_error": "In our tests on over 100 crystals, our DFT code's and VASP's mean charges of an element differed by 0.01 e in the median, and by about 0.3 e at most, in perchlorates, where our DFT code's match a calculation with all the electrons."}, "notes": ["A Bader charge is not an oxidation state: in a salt it's usually smaller, and in an alloy it also counts how the atoms share the space.", "Our own script averages the atoms' charges, and gives any maximum of the density on a bond between two like atoms of a non-metal or metalloid to those atoms.", "Electrons between the atoms, as in an electride, count as an atom's unless the density has a maximum there.", "The values leave out spin–orbit coupling."], "caution": "The crystal's structure or ground state is in some doubt; see the notes after the results.", "values": {"mean_charges_e": {"Ba": 1.6, "Bi": 2.54, "Zn": 1.44, "O": -1.26}, "mean_basin_volumes_Å3": {"Ba": 22.6, "Bi": 12.2, "Zn": 8.5, "O": 13.5}}, "structure": {"cell": {"a": 5.933, "c": 7.294}, "sites": [["Ba", "1a", 0, 0, 0], ["Ba", "2d", "1/3", "2/3", 0.3424], ["Bi", "2d", "1/3", "2/3", 0.8221], ["Zn", "1b", 0, 0, 0.5], ["O", "3e", 0.5, 0, 0], ["O", "6i", 0.1652, 0.8348, 0.6676]], "relaxed_in": "r²SCAN", "starting_structure": "a calculated one, made by putting other elements into a structure from the Materials Project or the Crystallography Open Database and relaxing it with the learned potential PET-OMat"}, "ground_state": {"method": "r²SCAN", "program": "our DFT code", "energy_above_hull_meV_per_atom": 0, "magnetic_order": "none"}, "notes_on_the_results": {"notes": ["The remaining notes are on the crystal's structure and ground state.", "The ground state's bands, in r²SCAN, touch or overlap only slightly, and that functional can close a real gap.", "Spin–orbit coupling takes the ground state's density of states at the Fermi level from 0.09 to 0.07 per eV per atom."]}, "run_times": {"this_property": ["Our DFT code, r²SCAN single point with Bader charges (15 atoms, 525 k-points): 9 s on 16 vCPUs (AMD EPYC)."]}}